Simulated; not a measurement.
{"formula": "CoRh2Pt5", "space_group": "Fmmm", "property": "electric field gradients and quadrupole couplings", "method": {"name": "r²SCAN", "program": "dft", "known_error": "These runs use the DFT code's usual PAW data, as the ground state did."}, "notes": ["The gradients are for atoms at rest. Vzz is the tensor's principal value of largest size. A coupling is the size of eQVzz/h, for the isotope's tabulated quadrupole moment Q (Stone, IAEA, INDC(NDS)-0833, 2021). A site's number counts its element's sites in the structure's order.", "Spin–orbit coupling is left out, which can move the gradients at and beside Pt. In our tests it moved some heavy elements' by next to nothing, and Bi's in Bi₂Se₃ by over half.", "The gradients are those of the magnetic state, whose order, uneven filling of the orbitals or slight distortion can give a site a gradient or an asymmetry that the structure's symmetry forbids. Where it makes a site's atoms differ, the largest is given. An NQR line leaves out the hyperfine field of that order, which would split it.", "The remaining notes are on the crystal's structure and ground state.", "r²SCAN puts the magnetic metals Cr, Fe and Co too low in energy beside many of their compounds, so one that has been made can seem unstable, most of all where that element is among its competing phases.", "The magnetic orders were compared without spin–orbit coupling, which is strong on Rh, and can change which is lowest.", "r²SCAN can give a metal moments that are too large, or that the real one lacks, and can choose the wrong order."], "caution": "Some of these results are doubtful; see the notes after them.", "values": {"sites": {"Co": {"Vzz_1e21_V_per_m2": -1.87, "asymmetry": 0.76, "isotope": "59Co", "quadrupole_coupling_size_MHz": 19.0, "highest_NQR_line_MHz": 3.83}, "Rh": {"Vzz_1e21_V_per_m2": 1.04, "asymmetry": 0.98}, "Pt1": {"Vzz_1e21_V_per_m2": 4.21, "asymmetry": 0.43, "Vzz_axis": "along a (towards a neighbouring Co)"}, "Pt2": {"Vzz_1e21_V_per_m2": -0.79, "asymmetry": 0.62, "Vzz_axis": "towards a neighbouring Pt"}}}, "structure": {"cell": {"a": 5.466, "b": 7.799, "c": 10.958}, "sites": [["Co", "4a", 0, 0, 0], ["Rh", "8i", 0, 0, 0.2504], ["Pt", "4b", 0, 0, 0.5], ["Pt", "16j", 0.25, 0.25, 0.125]], "relaxed_in": "r²SCAN", "starting_structure": "a calculated one from the Alexandria database"}, "ground_state": {"method": "r²SCAN", "program": "dft", "energy_above_hull_meV_per_atom": 23, "magnetic_order": "ferromagnetic"}, "notes_on_the_results": {"notes": ["At Pt2, a coarser mesh of k-points changes the gradient by 13%.", "By Löwdin's projections in the DFT code, Pt1's d orbitals hold 8.95 electrons, and dxy + dx²−y² − (dxz + dyz)/2 − dz² is −0.05, with z along the axis of Vzz; Pt2's d orbitals hold 8.93 electrons, and dxy + dx²−y² − (dxz + dyz)/2 − dz² is +0.03, with z along the axis of Vzz. These counts move charge from anions to cations, so they compare only between sites with like neighbours, and to about 0.03 electron. A positive imbalance makes Vzz more positive, but uneven p orbitals, which aren't counted, often outweigh it.", "The gradient at Pt1 and Pt2 is what is left of large parts that cancel.", "At Co and Rh, a coarser mesh of k-points may change the gradient by up to a quarter, or by 0.04 × 10²¹ V/m² where it is small.", "We haven't compared a gradient at Pt1 and Pt2 with measurement, so the known error doesn't cover it.", "Where the asymmetry is near 1, Vzz's sign and axis say little."]}, "run_times": {"this_property": ["r²SCAN single point with electric field gradients (8 atoms, 3,456 k-points, spin-polarised): 1.7 min on 16 vCPUs (Intel Xeon).", "r²SCAN single point with electric field gradients on a coarser k-mesh as a check (8 atoms, 1,536 k-points, spin-polarised): 65 s on 16 vCPUs (Intel Xeon).", "r²SCAN single point (8 atoms, 972 k-points, spin-polarised): 61 s on 16 vCPUs (AMD EPYC).", "Together these used 61 vCPU-minutes."]}}